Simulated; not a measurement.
{"formula": "Ca2IrCuAl", "space_group": "Imm2", "property": "Bader charges", "method": {"name": "r²SCAN, with Bader's analysis of the density", "program": "our DFT code", "known_error": "In our tests on over 100 crystals, our DFT code's and VASP's mean charges of an element differed by 0.01 e in the median, and by about 0.3 e at most, in perchlorates, where our DFT code's match a calculation with all the electrons."}, "notes": ["A Bader charge is not an oxidation state: in a salt it's usually smaller, and in an alloy it also counts how the atoms share the space.", "Our own script averages the atoms' charges, and gives any maximum of the density on a bond between two like atoms of a non-metal or metalloid to those atoms.", "Electrons between the atoms, as in an electride, count as an atom's unless the density has a maximum there.", "The values leave out spin–orbit coupling."], "values": {"mean_charges_e": {"Ca": 1.33, "Ir": -2.72, "Cu": -0.96, "Al": 1.02}, "mean_basin_volumes_Å3": {"Ca": 14.4, "Ir": 36.3, "Cu": 22.9, "Al": 15.4}}, "structure": {"cell": {"a": 4.172, "b": 9.072, "c": 5.462}, "sites": [["Ca", "4d", 0, 0.3041, 0], ["Ir", "2a", 0, 0, 0.2515], ["Cu", "2a", 0, 0, 0.7408], ["Al", "2b", 0, 0.5, 0.5156]], "relaxed_in": "r²SCAN", "starting_structure": "a calculated one from the Open Quantum Materials Database"}, "ground_state": {"method": "r²SCAN", "program": "our DFT code", "energy_above_hull_meV_per_atom": 10, "magnetic_order": "none"}, "run_times": {"this_property": ["Our DFT code, r²SCAN single point with Bader charges (5 atoms, 864 k-points): 24 s on 4 vCPUs (AMD EPYC)."]}}